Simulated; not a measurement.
{"formula": "Sr3Ga3Ge2NbO14", "space_group": "P321", "property": "spin–orbit splittings at the band edges", "method": {"name": "r²SCAN with spin–orbit coupling", "program": "dft", "known_error": "In our tests on 11 semiconductors with no atom heavier than tellurium, r²SCAN's split-off energies were typically 5% under the measured ones (in Carrier and Wei, arXiv:cond-mat/0403409), while its gaps are usually too narrow, and its spin splittings have had only one test against measurement (Sakano et al., arXiv:1205.3005)."}, "notes": ["The bands, and so the gap, were made self-consistent with spin–orbit coupling, with no atom moved.", "Coordinates of k are in the reciprocal axes of the conventional cell.", "The remaining notes are on the crystal's structure and ground state.", "In a wide-gap oxide of Ti, V, Nb, Ta, Mo or W, the gap in r²SCAN is typically 0 to 15% below the measured edge of absorption, by our tests."], "values": {"r²SCAN_gap_without_the_coupling_eV": 4.05, "r²SCAN_gap_with_the_coupling_eV": 4.05, "valence_top_at": "near k = (0, 0, 0.38)", "conduction_bottom_at": "near k = (0.01, 0, 0)", "valence_spin_splitting_meV": 12, "conduction_spin_splitting_meV": 0, "conduction_spin_splitting_coefficient_α_eV_Å": "under 0.05"}, "structure": {"cell": {"a": 8.39, "c": 5.12}, "sites": [["Sr", "3e", 0.4246, 0, 0], ["Ga", "3f", 0.7519, 0, 0.5], ["Ge", "2d", "1/3", "2/3", 0.4686], ["Nb", "1a", 0, 0, 0], ["O", "2d", "1/3", "2/3", 0.8034], ["O", "6g", 0.0897, 0.2183, 0.7666], ["O", "6g", 0.1586, 0.695, 0.3201]], "relaxed_in": "r²SCAN", "starting_structure": "a calculated one from the Materials Cloud three-dimensional crystals database, as copied in the data set Massive Atomic Diversity"}, "ground_state": {"method": "r²SCAN", "program": "dft", "energy_above_hull_meV_per_atom": 0, "magnetic_order": "none"}, "notes_on_the_results": {"notes": ["Without the coupling, neither edge is a threefold level that lies clear of the other bands, so no split-off energy is given.", "Spins at the valence edge: the band's two branches lie 12 meV apart. The edge lies 0.153 Å⁻¹ from A, where time reversal makes them meet, and 54 meV higher than the band there. That is more than the splitting, so the edge has been moved by something else, and no Rashba coefficient describes it.", "Spins at the conduction edge: the band's two branches lie within 1 meV of each other. Near Γ they have no splitting that is linear in k, or one with a coefficient under 0.05 eV Å."]}, "run_times": {"this_property": ["r²SCAN+SOC single point with band energies (23 atoms, 36 k-points, with a search for the band edges): 7.6 min on 16 vCPUs (AMD EPYC)."]}}